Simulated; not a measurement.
{"property": "XPS core-level shifts at a defect", "host": "quartz-type GeO₂", "formula": "GeO2", "space_group": "P3_121", "defect": "F on a site of O next to an interstitial H", "symbol": "F_O–H_i(0)", "charge": 0, "series": ["Core-level shifts of F in quartz-type GeO₂", "Core-level shifts of the host's atoms around a guest on a site of O next to an interstitial H in quartz-type GeO₂"], "method": "Every value is calculated by DFT, and not measured, in the plane-wave PAW program VASP 6.6.1. The cell has 126 sites, on a lattice from r²SCAN in our DFT code, with one mean-value k-point, a cutoff of 410 eV, a finer grid for the density than usual and the PAW files F, Ge_d_GW, H and O. The start is the lowest state of this charge in an earlier search of many sites, shapes and spins, in r²SCAN and HSE06. Its relaxation is in the meta-GGA r²SCAN, as a closed shell. That state's bonds, charges and core levels are used to choose at most three atoms, within 5.5 Å of the defect. On that structure, r²SCAN, the screened hybrid HSE06 and the GGA PBEsol give each one's binding energy as the difference of two total energies (ΔSCF), without and with a whole core hole. Its electron leaves the cell, the valence electrons relax, and the atoms and the other core electrons are held. The hole has no spin, and there is no spin–orbit coupling. Such an energy holds a constant of the PAW file, so only its shift is given, from a reference in the same supercell. Our own code aligns each cell with the perfect one by its far atoms' core levels, and takes out the potential of a charged defect's images, as Kumagai and Oba's point charges (Phys. Rev. B 89, 195205) in the crystal's calculated static permittivity. Bader charges are from critic2, with the smooth valence density summed in the whole density's basins, so they can differ from all-electron ones. The warm-ups start from neutral atoms' density, which in a charged cell draws a harmless warning from VASP's mixer (BRMIX).", "definitions": "A positive shift is to a higher binding energy. It's that between two peaks of one sample, with one Fermi level, in the limit of few defects. A defect that moves the Fermi level also moves all the peaks together, which isn't counted. A charged defect's own potential is counted, with no screening by free carriers or by a nearby defect of the other sign. The initial-state part is from the Kohn–Sham core level in the ground state, and the screening part is the rest, which is negative where the electrons screen the hole better than at the reference. The final state is the one that an SCF with a closed shell reached, and there are no satellites, widths or intensities. Few atoms lie beside a dilute defect, so a shift doesn't show that its peak could be seen. A small v is a vacancy.", "lab_check": "This method missed its lab check, whose mark was a mean miss of 25%. On 36 shifts of a host's atom with one or two known bonds changed, r²SCAN's mean miss was 0.63 eV, or 56% of the measured shifts' mean size (59% in HSE06 and 52% in PBEsol). Of the 34 that were measured at 0.3 eV or more, it gave 33 the right sign and 1 almost no shift, but it gave the smaller shift of Si–H in silicon the wrong sign. All are lines of O, C, Si, Ge or As, so no metal's line was checked, and none was measured at a lone defect in a bulk crystal. They are of the same bond at a surface, at an interface or in a film, where its strain, screening and charge differ. Our shift was too large in 13 of the 14 where our defect was charged (mostly O–H), and too small in 15 of the 22 where it was neutral. On 6 shifts between two forms of a guest, mostly in heavily doped or implanted samples, r²SCAN's mean miss was 2.55 eV (89%), with every sign right. Most of that miss is from two shifts in SiO₂ between forms of opposite charge, which it made about 2.5 times too large.", "known_error": "In our tests in r²SCAN, a cell about twice as large moved 35 shifts at 16 charged defects by a mean 0.02 eV (1.5% of their mean size) and at most 0.08, and 12 shifts at 6 neutral ones by a mean 0.04 eV (6%) and at most 0.15, at a deep defect in silicon. A cutoff of 600 eV with harder PAW files for the light elements moved 20 shifts by a mean 0.01 eV (0.7%). Like atoms' core levels in the perfect cells differ by up to 0.04 eV, and mostly by under 0.01, so a shift of under 0.1 eV means little. Searching 61 defects again, with three times the random moves, found a lower state at 7 of their 183 stable charges (4%).", "notes": ["H has no core level."], "lines": [{"line": "F 1s", "atom": "F1", "which": "the defect's own F", "neighbours_in_r²SCAN": "1 Ge at 1.75 Å", "Bader_charge_in_r²SCAN_e": -0.73, "against": "the line of F_O(+1) in the same crystal", "shift_eV": {"r²SCAN": -2.83, "HSE06": -2.87, "PBEsol": -2.69}, "agreement_between_methods": "The three methods agree on the sign. They span 0.18 eV, or 6% of their mean size.", "parts_in_r²SCAN_eV": {"initial_state": -2.9, "screening": 0.07}, "alignment_and_images_included_in_r²SCAN_eV": -0.54, "reference_sites_in_r²SCAN": [{"neighbours": "2 Ge at 1.88 to 1.92 Å", "Bader_charge_e": -0.74}]}, {"line": "Ge 2p", "atom": "Ge3", "which": "the Ge whose bonds the defect changes most, or one of several such, which is on or near a site of its own, 1.5 Å from the nearest part of the defect", "neighbours_in_r²SCAN": "1 H at 1.49 Å and 3 O at 1.76 to 1.79 Å", "Bader_charge_in_r²SCAN_e": 2.21, "against": "the line of Ge in the perfect crystal", "shift_eV": {"r²SCAN": -0.5, "HSE06": -0.54, "PBEsol": -0.49}, "agreement_between_methods": "The three methods agree on the sign. They span 0.05 eV, or 10% of their mean size.", "parts_in_r²SCAN_eV": {"initial_state": -0.41, "screening": -0.09}, "alignment_and_images_included_in_r²SCAN_eV": 0.01, "reference_sites_in_r²SCAN": [{"neighbours": "4 O at 1.75 to 1.76 Å", "Bader_charge_e": 2.52}]}, {"line": "O 1s", "atom": "O6", "which": "of the O at and around the defect, the one with the largest initial-state shift, which is on or near a site of its own, 2.6 Å from the nearest part of the defect", "neighbours_in_r²SCAN": "2 Ge at 1.76 to 1.79 Å", "Bader_charge_in_r²SCAN_e": -1.25, "against": "the line of O in the perfect crystal", "shift_eV": {"r²SCAN": -0.35, "HSE06": -0.36, "PBEsol": -0.34}, "agreement_between_methods": "The three methods agree on the sign. They span 0.02 eV, or 6% of their mean size.", "parts_in_r²SCAN_eV": {"initial_state": -0.25, "screening": -0.1}, "alignment_and_images_included_in_r²SCAN_eV": 0.01, "reference_sites_in_r²SCAN": [{"neighbours": "2 Ge at 1.75 to 1.76 Å", "Bader_charge_e": -1.26}]}], "structure_in_r²SCAN": {"shape": "One F lies between the sites, with 1 Ge at 1.75 Å and 1 H at 2.08 Å. One H lies between the sites, with 1 Ge at 1.49 Å. A 2-fold site of O is empty, 1.13 Å from the F and 0.95 Å from the H. Those two atoms are 2.08 Å apart.", "largest_force_eV_per_Å": 0.03, "triplet_above_the_closed_shell_at_this_structure_and_k_point_eV": 4.47, "nearest_and_most_shifted_atoms": {"columns": "atom, x, y and z (Å from the defect's middle), Bader charge (e), and initial-state shift (eV; F 1s, Ge 2p and O 1s) from its own site in the perfect crystal, or for one of the defect's own atoms from its reference", "rows": ["F1 0.287 0.734 -0.720 -0.73 -2.90", "H2 -0.251 -0.704 0.679 -0.26 –", "Ge3 -1.727 -0.496 0.734 +2.21 -0.41", "Ge4 1.043 -0.536 -1.651 +2.54 +0.25", "O5 0.072 -3.058 1.138 -1.26 -0.10", "O6 -2.202 -1.585 2.068 -1.25 -0.25", "O7 0.614 0.336 2.886 -1.27 +0.10", "O8 0.976 0.255 -3.199 -1.25 +0.01", "O9 -2.501 -0.986 -0.779 -1.26 -0.20", "O10 -2.273 1.136 1.117 -1.26 -0.19", "O11 0.189 -2.050 -1.799 -1.25 +0.21", "O12 2.529 -0.929 -0.846 -1.26 +0.18", "O13 0.022 3.516 -0.925 -1.25 -0.10", "Ge14 -0.973 -2.751 2.528 +2.50 -0.07", "O15 2.674 2.063 -1.921 -1.26 +0.10", "O16 2.700 1.290 1.063 -1.26 +0.09", "Ge17 3.353 -0.248 0.553 +2.52 +0.11"]}, "references": {"F_O(+1)": "One F lies on a 2-fold site of O, with 2 Ge at 1.88 to 1.92 Å."}, "primitive_cell_Å": ["4.9873 0.0000 0.0000", "-2.4936 4.3191 0.0000", "0.0000 0.0000 5.6746"], "supercell_matrix": [[0, 1, -2], [2, -1, 0], [-3, -2, 0]], "nearest_image_Å": 12.4}, "run_times": ["r²SCAN relaxation in VASP, with core levels and a triplet's single point, 2 runs (126 to 127 atoms): 1,089 to 1,260 s each on 16 vCPUs (AMD EPYC).", "r²SCAN relaxation of the perfect cell in VASP, with core levels (126 atoms): 855 s on 16 vCPUs (AMD EPYC).", "r²SCAN single point in VASP, and its Bader charges in critic2, 3 runs (126 to 127 atoms): 316 to 569 s each on 16 vCPUs (AMD EPYC).", "r²SCAN single points without a core hole and with each, in VASP, from a semilocal warm-up, 4 runs (126 to 127 atoms): 389 to 853 s each on 16 vCPUs (AMD EPYC, Intel Xeon).", "HSE06 single point without a core hole, in VASP, from a semilocal warm-up, 3 runs (126 to 127 atoms): 1,327 to 1,516 s each on 16 vCPUs (AMD EPYC).", "HSE06 single point with a core hole, in VASP, from a semilocal warm-up, 6 runs (126 to 127 atoms): 1,235 to 1,854 s each on 16 vCPUs (AMD EPYC).", "PBEsol single points without a core hole and with each, in VASP, from a semilocal warm-up, 4 runs (126 to 127 atoms): 196 to 427 s each on 16 vCPUs (AMD EPYC).", "PBEsol single point without a core hole, in VASP, from a semilocal warm-up (126 atoms): 123 s on 16 vCPUs (AMD EPYC)."]}